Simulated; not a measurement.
{"step": "CO2* → CO* + O*", "face": "δ-Ni₂Si(100)", "about": "Part of a network of reactions for the thermal atomic layer deposition of Ni2Si on itself. The slab was cut from the crystal at rev-vdW-DF2's lattice (a = 5.016, b = 3.715, c = 7.040 Å), and is 6.9 Å thick, with its lowest 44% of atoms held and Ni outermost. In rev-vdW-DF2 it had the lowest surface energy, by only 1 to 3%, of 57 endings of 9 low-index faces that aren't polar, each in its smallest cell, at chemical potentials midway between those of the film's equilibria with its two neighbouring solids. In rev-vdW-DF2's tests of this slab with Cl, CO and an adatom, a finer k-mesh than the energies' moved an energy of adsorption by up to 0.007 eV (0.5%), a wider cell (where the site was the same) by 0.009 eV (0.7%), and more held layers by 0.07 eV (5.0%), where the percentages are of those energies' mean size. The film is taken to be this form of the crystal, though it may grow in another, or be amorphous.", "method": "Plane-wave PAW DFT in our DFT code. rev-vdW-DF2 made the structures and vibrations, from starts that learned potentials proposed, and r²SCAN+rVV10, optB88-vdW and RPBE are single points on those structures. optB88-vdW is close kin to rev-vdW-DF2, so their agreement shows little, and RPBE has no dispersion, so it binds large fragments too weakly. A star marks what is adsorbed. Each fragment is alone in its cell on a clean face, where a film that grows is crowded and rough. Energies are electronic, with no zero-point energy unless they say so. The slab is Ni48Si24, with its lowest 32 atoms held, in a cell of 1.05 nm² by 22.5 Å, with a dipole correction. Its k-mesh is 2×2 shifted for structures and 3×3 for energies, which are extrapolated from a Gaussian smearing of 0.2 eV. Each energy had a search for lower electronic states. rev-vdW-DF2's also tested for a magnet, and the other methods have spin only where it found one. Wavenumbers are with the slab held still, so by the reduced mass the stretch of a bond to one of its atoms is too low, by up to about half where that atom is much the lighter. Reactants and products are each at their lowest found, and apart, from runs that aren't among those timed here. Free molecules and solids were relaxed in rev-vdW-DF2 too, in cells and meshes of their own, and each method has one cutoff for them and the slab. Atoms count as bonded within 1.22 times the sum of their covalent radii plus 0.1 Å, and hollows of different stacking aren't told apart.", "search": "The learned potential PET-MAD began 18 scans and 40 guesses with the bonds half made, and refined the lowest, which it also tried at 24 other places. Another learned potential climbed from 32 copies of the lowest tops. DFT tried 3 of the lowest paths, and a lower one may exist. Moves between sites and conformers are taken to be faster than the step. One calculator jumped between all these structures, which is the likely cause of any warning on its trajectory's energy.", "known_errors": ["Against 15 barriers of small molecules on Ru, Rh, Ir and NiAl, derived from measurements (three are those of functionals that match molecular beams, one of them RPBE), the mean absolute error was 0.41 eV (46% of the mean size) in rev-vdW-DF2, 0.50 (55%) in r²SCAN+rVV10, 0.35 (39%) in optB88-vdW and 0.16 (18%) in RPBE. On average rev-vdW-DF2 put the 7 from the gas 0.56 eV (77%) too low, the 5 splittings on the surface 0.29 eV (31%) too low and the 3 recombinations 0.28 eV (22%) too high. In rev-vdW-DF2, 29 differences between them of over 0.2 eV (0.87 on average) were 58% off, and 86% had the right sign. So rev-vdW-DF2 missed our pass mark (0.2 eV and 25%, with differences under 50% off and 85% right in sign). RPBE met it. Trends between faces are barely tested. No measured case had a halogen, a precursor or a large ligand, or was on Mo or a silicide.", "A random 162 steps were searched again on PET-MAD alone, about three times as hard and from another seed. In rev-vdW-DF2 its top was over 0.1 eV lower (about 14% of a typical barrier) in 24, and that much higher in 11. Only 10 of the lower ones were converged saddles that lead to the products, and those were at most 0.5 eV lower.", "As a test of the program alone, VASP made r²SCAN+rVV10 single points on the same structures for 1099 steps of smaller fragments without spin. Its barriers differed from our DFT code's by a mean 0.004 eV (0.6% of their mean size), and by at most 0.03."], "outcome": "The top is a saddle that was converged on DFT's forces, with a negative curvature along its mode. DFT relaxations from its two sides gave the structures before and after it. Those could stop at 0.05 eV/Å, so either may be a shelf and no true minimum.", "top_above_the_reactants_eV": {"rev-vdW-DF2": 0.53, "r²SCAN+rVV10": 0.63, "optB88-vdW": 0.45, "RPBE": 0.59, "range": "0.18 eV, 33% of their mean size (0.18 eV without RPBE)"}, "top_above_the_free_molecule_eV": {"rev-vdW-DF2": 0.11, "r²SCAN+rVV10": -0.02, "optB88-vdW": 0.07, "RPBE": 0.81, "range": "0.83 eV, 329% of their mean size (0.13 eV without RPBE)", "signs": "too near zero to tell"}, "reaction_energy_eV": {"rev-vdW-DF2": -0.92, "r²SCAN+rVV10": -0.96, "optB88-vdW": -1.0, "RPBE": -0.97, "range": "0.08 eV, 8% of their mean size (0.08 eV without RPBE)", "signs": "agree"}, "rates": {"about": "By transition-state theory, at kT/h over the highest in free energy of the top and the two sides, with no tunnelling, diffusion or count of equivalent paths. Where two fragments meet, a constant is per site, and is to be multiplied by both coverages. The adsorbate's atoms vibrate harmonically on a rigid slab, with imaginary modes and those under 50 cm⁻¹ raised to that, which understates the entropy of what is loosely bound.", "°C": [200, 300, 400], "forward": {"rev-vdW-DF2_zero_point_change_to_the_top_eV": -0.05, "rev-vdW-DF2_prefactor_over_the_top_at_300_°C_per_s": "6.2e+12", "log10_rate_constant_per_s": {"rev-vdW-DF2": [7.6, 8.6, 9.2], "r²SCAN+rVV10": [6.6, 7.7, 8.5], "optB88-vdW": [8.5, 9.3, 9.8], "RPBE": [6.9, 8.0, 8.7], "range": [1.9, 1.6, 1.3], "range_without_RPBE": [1.9, 1.6, 1.3]}}, "backward": {"rev-vdW-DF2_zero_point_change_to_the_top_eV": -0.02, "rev-vdW-DF2_prefactor_over_the_top_at_300_°C_per_s": "1.7e+12", "log10_rate_constant_per_s": {"rev-vdW-DF2": [-2.9, -0.3, 1.6], "r²SCAN+rVV10": [-4.5, -1.5, 0.5], "optB88-vdW": [-3.0, -0.3, 1.6], "RPBE": [-4.2, -1.3, 0.7], "range": [1.6, 1.2, 1.1], "range_without_RPBE": [1.6, 1.2, 1.1]}}, "from_the_gas": {"about": "Of an ideal gas that is trapped at every collision, and then either leaves or takes this step, on 15 sites a nm².", "collisions_per_site_and_s_at_10_Pa": [12000.0, 11000.0, 10000.0], "log10_chance_per_collision": {"rev-vdW-DF2": [-4.1, -3.8, -3.6], "r²SCAN+rVV10": [-2.6, -2.6, -2.6], "optB88-vdW": [-3.6, -3.5, -3.3], "RPBE": [-11.5, -9.9, -8.8], "range": [8.9, 7.3, 6.2], "range_without_RPBE": [1.5, 1.2, 1.0]}}}, "in_rev-vdW-DF2": {"apart": {"CO2*": "O to 1 Ni (×2); C to 1 Ni", "CO*": "C to 1 Ni", "O*": "O to 1 Ni and 1 Si"}, "along_the_path": {"before": {"eV_against_the_top_on_the_structures_mesh": -0.04, "parting_O1–C2_Å": 1.42, "bonded": "O to 1 Ni and 1 Si; C to 1 Ni"}, "top": {"eV_against_the_top_on_the_structures_mesh": 0.0, "parting_O1–C2_Å": 1.61, "bonded": "O to 1 Ni and 1 Si; C to 1 Ni"}, "after": {"eV_against_the_top_on_the_structures_mesh": -1.43, "parting_O1–C2_Å": 3.37, "bonded": "O to 2 Ni and 1 Si; C to 1 Ni"}}, "at_the_top": {"bonds_to_the_slab_Å": {"O1–Si(s)": [1.76], "O1–Ni(s)": [1.99], "C2–Ni(s)": [1.89]}, "own_bonds_Å": {"O1–C2": 1.61, "C2–O3": 1.18}, "bader_charge_e": -1.15, "bader_charges_e": {"O1": -1.16, "C2": 1.11, "O3": -1.1}, "work_function_eV": {"clean": 4.95, "with_it": 5.62}, "d_band_centre_of_the_bonded_atoms_when_clean_eV": -1.33, "largest_move_of_a_slab_atom_Å": 0.17, "wavenumbers_cm-1": "365i 56 163 256 294 421 449 684 1832", "structure_Å": "O1 0.00 0.00 1.14; C2 -1.52 0.29 1.61; O3 -1.77 -0.01 2.72; Si(s) 0.01 0.69 -0.47; Ni(s) 0.51 -1.61 0.10; Ni(s) -2.30 1.04 0.06"}}, "notes": ["In RPBE the reactant lies above the free molecule at this structure, so that method's rates here mean little.", "No barrier was sought between the gas and its adsorbed state."], "run_times": ["a search for a fragment's poses with the learned potential PET-MAD (75 atoms): 418 s on 16 vCPUs (AMD EPYC).", "a search for a step's saddles with the learned potential PET-MAD (75 atoms): 1,481 s on 16 vCPUs (AMD EPYC).", "rev-vdW-DF2 search for a saddle and its ends in our DFT code, with the learned potential PET-MAD choosing the steps (75 atoms): 603 s on 16 vCPUs (AMD EPYC).", "rev-vdW-DF2 relaxation of a slab in our DFT code (72 atoms): 23 s on 16 vCPUs (AMD EPYC).", "rev-vdW-DF2 single point on a slab in our DFT code, with a search for lower electronic states, 3 runs (72 to 75 atoms): 21 to 200 s each on 16 vCPUs (AMD EPYC).", "r²SCAN+rVV10 single point on a slab in our DFT code, with a search for lower electronic states, 2 runs (72 to 75 atoms): 89 to 112 s each on 16 vCPUs (AMD EPYC).", "optB88-vdW single point on a slab in our DFT code, with a search for lower electronic states, 2 runs (72 to 75 atoms): 32 to 55 s each on 16 vCPUs (AMD EPYC).", "RPBE single point on a slab in our DFT code, with a search for lower electronic states, 2 runs (72 to 75 atoms): 26 to 31 s each on 16 vCPUs (AMD EPYC).", "searches for saddles and their ends with a learned potential, and not DFT (75 atoms): 21 s on one shared H100.", "rev-vdW-DF2 force constants of an adsorbate by finite differences in our DFT code (75 atoms): 197 s on 16 vCPUs (AMD EPYC)."]}